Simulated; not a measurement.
{"formula": "Mg2Zn2Ga3", "space_group": "C2/m", "property": "optical response and colour of a metal", "method": {"name": "r²SCAN", "program": "dft", "known_error": "In our tests on 21 metals, its reflectance near 633 nm missed the measured one by 4 percentage points in the median, but by 19 to 28 in copper, TiN and AuAl₂, and in an earlier test by 38 in VN."}, "notes": ["The spectrum is that of independent particles, without local fields or spin–orbit coupling. The free electrons' damping isn't calculated, but taken as 0.1 eV. The transitions between bands are smeared by 0.1 eV, and their lifetimes, which would smooth peaks and dips, are left out.", "A reflectance is a flat surface's at normal incidence, and the colour is that of its mirror reflection in daylight. They and ε are means over polarisations. The film is free-standing and has that mean ε, and the sunlight is AM1.5G. The sphere is far smaller than the wavelength, and a value for a range is a mean over photon energy.", "The lowest plasmon is taken as the first energy at which ε₁ rises through zero with an ε₂ under 2, or under 5 if that zero is sharp. The strongest peak of energy loss can lie far higher. Over 8 eV ε₁ often grazes zero, so the plasmon can be many eV wide, and another zero could have counted. Its energy hasn't been tested against measurement."], "values": {"unscreened_plasma_energy_of_free_electrons_eV": 8.09, "least_unscreened_plasma_energy_over_polarisations_eV": 5.89, "polarisation_of_plasmon_and_onset": "in the direction in which the crystal conducts best", "lowest_plasmon_eV": 12.93, "interband_onset_eV": null, "reflectance_percent": {"450 nm": 81, "550 nm": 80, "633 nm": 79, "650 nm": 79}, "permittivity_at_633_nm": {"ε1": -27, "ε2": 27}, "interband_ε2": {"0.5 eV": 104, "0.75 eV": 67, "1 eV": 58, "1.25 eV": 49, "1.5 eV": 38, "2 eV": 26, "3 eV": 10, "5 eV": 2.1}, "plasmonic_quality_−ε1/ε2_at_633_nm": 0.99, "colour_CIELAB": {"L*": 91, "a*": 0, "b*": -1, "C*": 1}, "sunlight_absorbed_by_an_opaque_piece_percent": 18, "daylight_through_a_10_nm_film_percent": 12, "width_of_hyperbolic_range_eV": 0.0, "absorption_of_a_small_sphere_in_water_um2_per_um3": {"400 to 700 nm": 6.3, "700 to 1350 nm": 1.8}, "mean_interband_ε2_from_800_to_2500_nm": 59}, "structure": {"cell": {"a": 9.766, "b": 3.923, "c": 6.548, "beta": 95.92}, "sites": [["Mg", "4i", 0.3712, 0, 0.6617], ["Zn", "4i", 0.0859, 0, 0.6484], ["Ga", "2a", 0, 0, 0], ["Ga", "4i", 0.3081, 0, 0.1295]], "relaxed_in": "r²SCAN", "starting_structure": "a calculated one from the Alexandria database"}, "ground_state": {"method": "r²SCAN", "program": "dft", "energy_above_hull_meV_per_atom": 104, "magnetic_order": "none"}, "notes_on_the_results": {"notes": ["The free electrons' plasma energy is 8.09 eV (9.2 at 41° from a, 8.8 along b and 5.9 at 35° from c). The plasmon is given for light polarised in the direction in which the crystal conducts best. With the transitions between bands, the lowest plasmon lies at 12.93 eV, where that polarisation's ε₁ rises through zero and ε₂, with the free electrons' part, is 0.22.", "For light polarised in the direction in which the crystal conducts best, the ε₂ of the transitions between bands is already over 1 at 0.3 eV, the lowest energy that is looked at, so no onset is given. A clear window, in which it stays under 1 just above the plasmon, is looked for only where the plasmon lies under 5 eV.", "At 633 nm, by axis, ε is −39 + 19i at 46° from a, −26 + 25i along b and −16 + 36i at 40° from c. Depending on the polarisation, the reflectance runs from 71 to 87%, a contrast of 16 points.", "The absorption of a small sphere of it in water has no strong, clear peak between 0.5 and 5 eV, but rises to 66 μm² per μm³ by 5 eV. The sphere's plasmon needs ε₁ near −3.5 and a small ε₂."]}, "run_times": {"this_property": ["r²SCAN single point with independent-particle optics (7 atoms, 576 k-points, 82 bands, k·p interpolation between the k-points): 2.3 min on 4 vCPUs (AMD EPYC)."]}}